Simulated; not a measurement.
{"formula": "SrAg(SO4)2", "space_group": "P-1", "property": "magnetic ground state among collinear orders", "method": {"name": "r²SCAN", "program": "dft", "known_error": "On insulators without a U in our tests, it told rightly whether a magnet has a net moment or is an antiferromagnet in 124 of 135, missed measured ordered moments by 0.4 μB on average, and gave an order to 9 of 22 that really have none. Its competing phases and elements may have used one too. Put on one zero, their energies agreed within 0.13 meV per atom in nine of ten, but about one magnetic run in fifty ended in another state."}, "notes": ["The moments are spins alone, and a site's is that within a sphere whose radius is about 0.4 of its atom's shortest bond.", "A label such as O1 counts that element's sites, in the structure's order."], "caution": "Some of these results are doubtful; see the notes after them.", "structure": {"cell": {"a": 4.86, "b": 4.902, "c": 7.67, "alpha": 86.89, "beta": 72.55, "gamma": 61.07}, "sites": [["Ag", "1a", 0, 0, 0], ["Sr", "1g", 0, 0.5, 0.5], ["S", "2i", 0.4685, 0.7745, 0.2574], ["O", "2i", 0.1925, 0.262, 0.8062], ["O", "2i", 0.2379, 0.0548, 0.1863], ["O", "2i", 0.3502, 0.833, 0.4609], ["O", "2i", 0.4726, 0.4914, 0.2024]], "relaxed_in": "r²SCAN", "starting_structure": "a calculated one from the Alexandria database"}, "values": {"magnetic_order": "antiferromagnetic", "kind_of_order_is_decided_in_this_method": true, "net_moment_μB_per_formula_unit": 0.0, "site_moments_μB": {"Ag": [0.5, -0.5], "O1": [0.06, -0.06], "O2": [0.08, -0.08]}, "list_of_orders_from_another_structure_or_filling": [{"order": "the ground state's order (spins opposed in all of the Ag–Ag pairs at 4.86 Å, none at 4.90 Å and all at 7.67 Å)", "energy_meV_per_magnetic_atom": -6.4}, {"order": "spins opposed in all of the Ag–Ag pairs at 4.86 Å, none at 4.90 Å and none at 7.67 Å", "energy_meV_per_magnetic_atom": -6.4}, {"order": "spins opposed in all of the Ag–Ag pairs at 4.86 Å, all at 4.90 Å and all at 7.67 Å", "energy_meV_per_magnetic_atom": -6.1}, {"order": "spins opposed in none of the Ag–Ag pairs at 4.86 Å, none at 4.90 Å and all at 7.67 Å", "energy_meV_per_magnetic_atom": -0.2}, {"order": "parallel spins", "energy_meV_per_magnetic_atom": 0}]}, "ground_state": {"method": "r²SCAN", "program": "dft", "energy_above_hull_meV_per_atom": 36}, "notes_on_the_results": {"notes": ["By their coarse meshes of k-points, the list's energies can be several meV off.", "The runs in the list of orders had another structure, spin state or filling of the orbitals than the ground state, so their energies don't measure the coupling of its spins.", "The crystal's relaxation began in space group R-3 with 12 atoms in the primitive cell, and didn't keep that symmetry.", "Spins are opposed in all of the Ag–Ag pairs at 4.86 Å and in none at 4.90 Å. The spins form alternating (101) layers, 4.1 Å apart.", "This is the lowest state found from 14 collinear starts. The list's distances and energies, per Ag, are from rougher runs with fewer k-points, on one structure close to the final one. With the two compared states relaxed and with the full k-points, this state lies 6.4 meV per Ag below parallel spins. The list leaves out further states, from +0.1 up.", "The starting structure's symmetry leaves electrons in a partly filled degenerate level, so strains that split it were tried too, and led to this state.", "Parallel spins gain 163 meV per Ag on leaving the crystal's symmetry, under which the electrons share a degenerate level's orbitals equally. That comes from filling some of those orbitals rather than others, together with the distortion, and mostly from the filling if the atoms hardly move. The comparison of the orders allows for it.", "Without a U, the gap in r²SCAN of a compound with moments on an open d shell can be several times too narrow."]}}